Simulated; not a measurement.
{"formula": "Li2RuO3", "space_group": "C2/m", "property": "Bader charges", "method": {"name": "r²SCAN, with Bader's analysis of the density", "program": "our DFT code", "known_error": "In our tests on over 100 crystals, our DFT code's and VASP's mean charges of an element differed by 0.01 e in the median, and by about 0.3 e at most, in perchlorates, where our DFT code's match a calculation with all the electrons."}, "notes": ["Sites are numbered by element in the order of the structure's list, and are given only where an element's atoms differ by 0.05 e or more.", "A Bader charge is not an oxidation state: in a salt it's usually smaller, and in an alloy it also counts how the atoms share the space.", "Our own script averages the atoms' charges, and gives any maximum of the density on a bond between two like atoms of a non-metal or metalloid to those atoms.", "Electrons between the atoms, as in an electride, count as an atom's unless the density has a maximum there.", "The remaining notes are on the crystal's structure and ground state.", "Without a U, r²SCAN can turn an insulating oxide or halide with moments into a metal.", "r²SCAN can give a metal moments that are too large, or that the real one lacks, and can choose the wrong order."], "caution": "The crystal's structure or ground state is in some doubt; see the notes after the results.", "values": {"mean_charges_e": {"Li": 0.9, "Ru": 1.7, "O": -1.17}, "charges_of_unlike_sites_e": {"O1": -1.13, "O2": -1.19}, "mean_basin_volumes_Å3": {"Li": 2.8, "Ru": 10.3, "O": 12.1}}, "structure": {"cell": {"a": 5.156, "b": 8.304, "c": 5.193, "beta": 110.02}, "sites": [["Li", "2a", 0, 0, 0], ["Li", "2d", 0, 0.5, 0.5], ["Li", "4g", 0, 0.3327, 0], ["Ru", "4h", 0, 0.1486, 0.5], ["O", "4i", 0.2526, 0, 0.7653], ["O", "8j", 0.2544, 0.1739, 0.2782]], "relaxed_in": "r²SCAN", "starting_structure": "a calculated one from the Materials Project"}, "ground_state": {"method": "r²SCAN", "program": "our DFT code", "energy_above_hull_meV_per_atom": 0, "magnetic_order": "antiferromagnetic", "kind_of_order_is_decided_in_this_method": false}, "notes_on_the_results": {"notes": ["The remaining notes are on the crystal's structure and ground state.", "The magnetic order is undecided, since the lowest states are too close to rank with confidence.", "The ground state leaves out spin–orbit coupling, which is strong on Ru, and can change or remove the moments, and with them the order and any gap."]}, "run_times": {"this_property": ["Our DFT code, r²SCAN single point with Bader charges (24 atoms, 500 k-points, spin-polarised): 49 s on 16 vCPUs (AMD EPYC)."]}}